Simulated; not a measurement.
{"formula": "GeSi3", "space_group": "P-4m2", "property": "a dopant's or impurity's charge states, levels and formation energy", "of": {"defect": "interstitial F"}, "series": ["Guests between the atoms in GeSi3 (P-4m2)", "F between the atoms in different crystals"], "results": {"r²SCAN": {"method": {"name": "r²SCAN supercell at one k-point, searched from several starting structures in PBEsol, corrected for its size, and set against HSE06's band edges, with the energies of the states that are stable or nearly so from a larger supercell of 96 atoms at four k-points", "program": "VASP 6.6.1 for the supercells and the alignment of the band edges, and our DFT code for the host's permittivities, gap in HSE06 and competing phases, with our own scripts for the search, the relaxations and the size correction", "known_error": "As it's run here, against 10 measured levels of interstitials (all in Si or Ge), this method was 0.08 eV off on average, or 7% of the gap (18% at worst), where guessing mid-gap is 27% off. Any that it didn't find in the gap (2) count as at its edge. That passed our mark. For impurities of all sorts it missed our pass mark in Ge, since it lacked over a fifth of the levels and it often mistook the change from one guest to another: 29 levels were 24% of the gap off on average, and mostly too high. The tests of the method as it's run here weren't blind: the calculation, and our rules for which values count, were refined after results on those cases had been seen, though nothing was fitted to them. Formation energies were checked only for 8 interstitial 3d metals in Si, and were 0.43 eV (16%) from measured ones on average, and mostly too low.", "formation_energies": "They are VASP's, all raised by 0.01 eV, which is our DFT code's difference from it on single points at a charge of +1, each with its own elements. That is because VASP's PAW files here are lighter."}, "values": {"host_band_gap_in_HSE06_eV": 0.92, "stable_charges": [1, -1], "transition_levels": [{"charges": "+1/-1", "above_valence_band_eV": 0.58, "below_conduction_band_eV": 0.35}], "formation_energy_with_fermi_level_at_valence_band_top_eV": {"+1": 1.86, "-1": 3.02}, "formation_energy_with_fermi_level_in_mid_gap_eV": 2.33, "growth_for_these_energies": {"favours_the_defect": "most", "chemical_potentials_from_elements_at_0_K_eV": {"F": -4.24}, "in_equilibrium_with": ["the phases into which the crystal would decompose, in its place", "elemental Si", "solid SiF₄ from the Materials Project"]}}, "bader_charges": {"method": "Bader's partition of r²SCAN's density in our DFT code, on VASP's structures and spins, in units of e. They are usually much smaller than formal charges.", "doubt": "For this defect, or for many in silicon, our DFT code warned of the partition, or left some electrons in basins without a nucleus. So all these charges may be far off.", "by_the_cell's_charge": {"+1": {"guest": -0.97, "nearest_neighbours": [{"element": "Si", "count": 2, "mean_charge": 0.15, "in_the_perfect_crystal": 0.1}]}, "−1": {"guest": -0.86, "nearest_neighbours": [{"element": "Ge", "count": 2, "mean_charge": -0.35, "in_the_perfect_crystal": -0.38}, {"element": "Si", "count": 8, "mean_charge": 0.23, "in_the_perfect_crystal": 0.11}]}}}, "second_code": {"method": "Our DFT code repeated the stable states in r²SCAN as single points on VASP's structures and spins, with its own PAW files and its own energies of the elements. It then searched each for a lower electronic state, with the spin free and the atoms held. The structures, the band edges, any change in a larger supercell and any hydrogen-like estimate are taken from the first calculation, so those aren't checked.", "levels_above_valence_band": {"(+1/−1)": {"VASP_eV": 0.58, "dft_eV": 0.6, "difference_as_percent_of_the_gap": 2.1}}, "formation_energy_from_the_elements_in_mid_gap": {"VASP_eV": -1.92, "dft_eV": -1.91, "difference_as_percent": 0.3}, "search_by_charge": {"+1": "It found no state more than 0.05 eV lower.", "−1": "It found no state more than 0.05 eV lower."}}}, "HSE06": {"method": {"name": "HSE06 supercell at one k-point, with the atoms relaxed from where r²SCAN left them after a search in PBEsol, and also from where the other hybrid did, and corrected for its size, with r²SCAN's changes of energy in a larger supercell of 96 atoms at four k-points", "program": "Our DFT code, after the semilocal runs in VASP 6.6.1, with our own scripts for the search, the relaxations and the size correction", "known_error": "As it's run here, against 9 measured levels of interstitials (all in Si or Ge), this method was 0.13 eV off on average, or 12% of the gap (28% at worst), where guessing mid-gap is 26% off. Any that it didn't find in the gap (2) count as at its edge. That missed our pass mark, since it lacked over a fifth of the levels. It gave no value for 1 more. For impurities of all sorts it missed our pass mark in Ge, since it lacked over a fifth of the levels and it often mistook the change from one guest to another: 30 levels were 24% of the gap off on average, and mostly too high. The tests of the method as it's run here weren't blind: the calculation, and our rules for which values count, were refined after results on those cases had been seen, though nothing was fitted to them."}, "values": {"host_band_gap_eV": 0.91, "stable_charges": [1, -1], "transition_levels": [{"charges": "+1/-1", "above_valence_band_eV": 0.6, "below_conduction_band_eV": 0.31}]}}, "DD-RSH-CAM": {"method": {"name": "DD-RSH-CAM supercell at one k-point, with the atoms relaxed from where r²SCAN left them after a search in PBEsol, and also from where the other hybrid did, and corrected for its size, with r²SCAN's changes of energy in a larger supercell of 96 atoms at four k-points", "program": "Our DFT code, after the semilocal runs in VASP 6.6.1, with our own scripts for the search, the relaxations and the size correction", "known_error": "As it's run here, against 9 measured levels of interstitials (all in Si or Ge), this method was 0.23 eV off on average, or 20% of the gap (54% at worst), and mostly too high, where guessing mid-gap is 26% off. Any that it didn't find in the gap (2) count as at its edge. That missed our pass mark, since it lacked over a fifth of the levels. It gave no value for 1 more. For impurities of all sorts it missed our pass mark in Ge, since it lacked over a fifth of the levels and it often mistook the change from one guest to another: 30 levels were 23% of the gap off on average, and mostly too high. The tests of the method as it's run here weren't blind: the calculation, and our rules for which values count, were refined after results on those cases had been seen, though nothing was fitted to them."}, "values": {"host_band_gap_eV": 0.86, "stable_charges": [1, -1], "transition_levels": [{"charges": "+1/-1", "above_valence_band_eV": 0.65, "below_conduction_band_eV": 0.21}]}}}, "agreement": "The functionals r²SCAN, HSE06 and DD-RSH-CAM agree that this defect can turn positive (a donor level) or negative (an acceptor level), and that it is stable at a charge of +1 and −1. A level counts here however deep it is, and needn't dope the crystal. The one level that can be compared is (+1/−1): r²SCAN, HSE06 and DD-RSH-CAM put it 63%, 66% and 76% of the way up their gaps, and differ by 13% of the gap. These results aren't independent: the hybrids start from r²SCAN's structures and spins, or from each other's, and try no other charge, and r²SCAN takes HSE06's band edges.", "formation_energy_from_the_elements_in_mid_gap": {"about": "The guest comes from its element at 0 K, and any atom that it replaces returns to its own, so no compound limits their chemical potentials. The Fermi level is in the middle of HSE06's gap, and each method has its own lowest charge there. The elements have r²SCAN's structures and magnetic orders in each method, but for weak moments and moves worth under 0.05 eV, and any change that r²SCAN found in a larger supercell is added in each. Unless it's noted otherwise, the r²SCAN and rev-vdW-DF2 values are VASP's, shifted by our DFT code's difference from it on single points in r²SCAN. The HSE06 value comes from the same code and supercells as its levels, with no dispersion forces. The rev-vdW-DF2 value comes from single points in VASP on r²SCAN's structures and spins, at each charge within 0.5 eV of the lowest in r²SCAN. HSE06's and rev-vdW-DF2's formation energies haven't been checked against measurements. The charge in mid-gap is +1 in r²SCAN, +1 in HSE06, −1 in rev-vdW-DF2.", "r²SCAN": {"program": "VASP, shifted towards our DFT code", "charge": 1, "energy_eV": -1.91}, "HSE06": {"program": "our DFT code", "charge": 1, "energy_eV": -1.79, "by_charge_with_fermi_level_at_valence_band_top_eV": {"+1": -2.25, "−1": -1.04}}, "rev-vdW-DF2": {"program": "VASP, shifted towards our DFT code", "charge": -1, "energy_eV": -1.9}, "agreement": {"on_the_sign": "they agree", "spread_eV": 0.12, "spread_as_percent_of_the_mean_size": 6}}, "explaining_quantities": {"about": "These are for the first supercell, and the charges that came out stable, except those whose energy is only an estimate. Each functional relaxes from the last one's structure, and stops once it's predicted to gain under 8 meV more (16 in r²SCAN, after its first step), so distances may be a few hundredths of an Å off its own minimum, or still the last one's. One k-point can split bonds that should be equal, by as much as 6% for a soft centre in a narrow gap, and so a splitting of that size doesn't show a real distortion. A guest's move off its site may be false too. Orbitals are Kohn–Sham ones at the supercell's one k-point, which misses the band edges, and count from that functional's own valence-band top with no correction for the cell's charge, so they aren't transition levels. The nearest atoms needn't all be bonded.", "host_band_edges_on_r²SCAN's_structure_with_the_mean_potentials_aligned": {"r²SCAN": {"valence_band_top_eV": 0.0, "conduction_band_bottom_eV": 0.57}, "HSE06": {"valence_band_top_eV": -0.23, "conduction_band_bottom_eV": 0.69}}, "host_static_permittivity_in_r²SCAN_principal_values": [12.4, 12.4, 12.4], "r²SCAN": {"moments_and_shares": "within VASP's atomic spheres", "by_charge": {"+1": {"nearest_atoms_Å": {"Si": [1.77, 1.8, 2.91, 3.0]}, "largest_move_of_a_host_atom_Å": 0.59, "the_cell's_moment_μB": 0, "highest_filled_orbital": {"eV": -0.4, "percent_on_the_guest": 0}, "lowest_empty_orbital": {"eV": 1.0, "percent_on_the_guest": 2}}, "-1": {"no_atom_moved_in_this_functional": true, "nearest_atoms_Å": {"Si": [2.31, 2.31, 2.32, 2.33, 2.78, 2.79, 2.79, 2.79], "Ge": [2.79, 2.81]}, "largest_move_of_a_host_atom_Å": 0.06, "the_cell's_moment_μB": 0, "highest_filled_orbital": {"eV": -0.18, "percent_on_the_guest": 0}, "lowest_empty_orbital": {"eV": 1.19, "percent_on_the_guest": 1}}}}, "HSE06": {"moments_and_shares": "Hirshfeld's and Voronoi's, in our DFT code", "by_charge": {"+1": {"nearest_atoms_Å": {"Si": [1.76, 1.79, 2.92, 3.0]}, "largest_move_of_a_host_atom_Å": 0.58, "the_cell's_moment_μB": 0, "highest_filled_orbital": {"eV": -0.44, "percent_on_the_guest": 1}, "lowest_empty_orbital": {"eV": 1.39, "percent_on_the_guest": 3}}, "-1": {"no_atom_moved_in_this_functional": true, "nearest_atoms_Å": {"Si": [2.31, 2.31, 2.32, 2.33, 2.78, 2.79, 2.79, 2.79], "Ge": [2.79, 2.81]}, "largest_move_of_a_host_atom_Å": 0.06, "the_cell's_moment_μB": 0, "highest_filled_orbital": {"eV": -0.23, "percent_on_the_guest": 0}, "lowest_empty_orbital": {"eV": 1.55, "percent_on_the_guest": 0}}}}, "DD-RSH-CAM": {"moments_and_shares": "Hirshfeld's and Voronoi's, in our DFT code", "by_charge": {"+1": {"nearest_atoms_Å": {"Si": [1.73, 1.75, 2.94, 3.02]}, "largest_move_of_a_host_atom_Å": 0.56, "the_cell's_moment_μB": 0, "highest_filled_orbital": {"eV": -0.43, "percent_on_the_guest": 1}, "lowest_empty_orbital": {"eV": 1.32, "percent_on_the_guest": 3}}, "-1": {"no_atom_moved_in_this_functional": true, "nearest_atoms_Å": {"Si": [2.31, 2.31, 2.32, 2.33, 2.78, 2.79, 2.79, 2.79], "Ge": [2.79, 2.81]}, "largest_move_of_a_host_atom_Å": 0.06, "the_cell's_moment_μB": 0, "highest_filled_orbital": {"eV": -0.21, "percent_on_the_guest": 0}, "lowest_empty_orbital": {"eV": 1.48, "percent_on_the_guest": 0}}}}}, "structure": {"host": {"relaxed_in": "r²SCAN", "relaxed_by": "our DFT code", "cell": {"a": 3.886, "c": 5.493}, "sites": [["Ge", "1a", 0, 0, 0], ["Si", "1c", 0.5, 0.5, 0.5], ["Si", "2g", 0, 0.5, 0.2549]], "starting_structure": "an ordered model of a disordered alloy, made by putting other elements into a structure from the Materials Project or the Crystallography Open Database and relaxing it with the learned potential PET-OMat"}, "defect_in_r²SCAN": {"supercell_vectors_Å": [[-3.886, -7.771, -5.493], [3.886, -7.771, 5.493], [-7.771, 3.886, 5.493]], "the_16_nearest_atoms_from_the_guest_by_charge_Å": {"+1": [["Si", -0.07, -1.25, 1.24], ["Si", -0.06, 1.65, -0.72], ["Si", -0.08, -2.88, -0.41], ["Si", 1.95, 1.31, -1.86], ["Si", -2.08, 1.27, -1.83], ["Ge", 1.92, -0.8, 2.42], ["Ge", -2.08, -0.8, 2.42], ["Si", -0.06, 3.19, 1.0], ["Si", 1.87, -2.68, -1.75], ["Ge", 1.84, -0.72, -3.13], ["Ge", -2.0, -0.75, -3.13], ["Si", -2.03, -2.7, -1.73], ["Si", 3.8, -0.75, 0.92], ["Si", 3.8, 1.21, -0.4], ["Si", -3.95, -0.76, 0.92], ["Si", -3.96, 1.21, -0.39]], "-1": [["Si", -1.89, 0.0, 1.32], ["Si", 0.0, 1.9, -1.32], ["Si", 1.91, 0.0, 1.32], ["Si", 0.0, -1.92, -1.32], ["Si", 1.96, 1.97, 0.01], ["Ge", -0.01, -0.01, -2.79], ["Si", 1.97, -1.97, 0.01], ["Si", -1.97, -1.97, 0.0], ["Si", -1.98, 1.97, 0.0], ["Ge", 0.01, 0.01, 2.81], ["Si", 3.89, 1.96, -1.34], ["Si", -1.95, -3.89, 1.35], ["Si", 1.96, 3.89, 1.35], ["Si", -1.96, 3.89, 1.36], ["Si", 3.89, -1.97, -1.34], ["Si", -3.9, 1.95, -1.35]]}}}, "notes": {"on all the methods": ["Charges from +1 to −1 were calculated, in a supercell of 48 atoms whose images lie 10.3 Å apart. There, at one mean-value k-point, away from Γ, VASP relaxed 46 defect structures with PBEsol, and then, with r²SCAN, the best at each charge that the defect held. A relaxation stops, often at its first step in the second functional, once it is predicted to gain under 4 meV more in the first or 8 meV in the second (16 after its first step), and that gain is counted. One that runs out of steps may have up to 50 meV left. The size correction (after Kumagai and Oba) uses a static permittivity of 12.4. Of the structures in PBEsol, 24 began from random places, at charges of +1 and −1, and five of these came to no usable end. Where PBEsol left other forms near the best there, the lowest few were relaxed in r²SCAN too. Last, five in PBEsol began from the best structure of a nearby charge. That stage, with its finds carried to nearby charges, lowered the first supercell's own state by 0.14 eV at +1. Since the first supercell's size can decide between close structures, one more of them, at a charge of −1, was relaxed in r²SCAN in a larger one too. No clearly lower state came of that.", "Only its likeliest places and some random ones were calculated, so a lower one may have been missed.", "A guest that takes a host atom's site, and leaves that atom between the others, can count as this defect too, but the search often misses such forms. The values aren't compared with those of the two as separate defects, which may cost less.", "Only the nearest neighbours are listed, so longer bonds may be left out.", "Every value leaves out spin–orbit coupling, which in r²SCAN narrows the host's gap by 0.04 eV (7%).", "The host was relaxed with its symmetry kept. On a coarser k-mesh that both codes took, VASP's gap with the supercell's PAW files differs from our DFT code's in HSE06 by +0.010 eV (+1.1%), and in DD-RSH-CAM by +0.031 eV (+3.5%).", "DD-RSH-CAM's share of exact exchange comes from the electronic permittivity in r²SCAN, and wasn't made self-consistent. Fitted to the screening in the random-phase approximation on r²SCAN's bands, its inverse range is 1.23 Å⁻¹.", "The search can still miss a lower structure. In 91 settled defects of a random sample, twelve further random starting structures at each charge that they held lowered the least energy at some Fermi level by over 0.1 eV in 11, in r²SCAN's first supercell. The median of those falls was 0.4 eV (17% of the gap), and the largest 1.9 eV. Counting unstable charges too, 27 of 424 states fell by over 0.1 eV. This record's values include no such further random structures.", "At a charge of +1, the stage with random starts replaced the search's earlier state, for a gain of under 0.5 eV. That earlier state didn't go on to any larger supercell or hybrid, where it could be the lower. ", "To scale any error here, 0.1 eV is 11% of this crystal's gap in HSE06. The tests and other runs of ours that the methods' notes cite mostly used earlier builds of the programs."], "on r²SCAN": ["Aligned by the mean electrostatic potential, HSE06's valence-band top lies 0.23 eV below r²SCAN's, and its conduction-band bottom 0.12 eV above r²SCAN's, whose gap is 0.57 eV with the supercell's settings. Unless it is said below, a deep level stays put while those edges move, so its depth changes by that edge's shift.", "With r²SCAN, VASP also relaxed the states that are stable or nearly so in a larger supercell, of 96 atoms whose images lie 13.5 Å apart, and corrected them likewise. That changed their energies by +0.10 eV at +1, −0.03 eV at 0 and +0.02 eV at −1. In that cell they and the perfect crystal were last relaxed with four k-points in place of one, which by itself changed their energies by up to 0.07 eV, except that a state with a trapped or a widely spread carrier kept one, and takes that change from a state without it. The results include those changes, while the structures are the first cell's. Any other charge takes the change of the nearest one that was repeated. Counting from the valence-band top, the first cell alone gave (+1/−1) at 0.62 eV. A still larger cell might move the formation energy by up to as much again, either way.", "The level (+1/−1) takes more than one electron at once (negative U), and there the charge 0 lies 0.32 eV higher by a hydrogen-like estimate.", "At a charge of −1, it has 8 Si at 2.31 to 2.79 Å and 2 Ge at 2.80 Å. At a charge of +1, it has 2 Si at 1.77 to 1.80 Å.", "These energies put the crystal 8 meV per atom above its competing phases of other formulas, which is within the functional's error, so it is taken as level with them, which narrows the chemical potentials' range or fixes them. From its element at 0 K, whatever else that would form, it costs 4.24 eV less.", "F₂ is taken as no richer than at 1000 K and 1 bar, and all else is at 0 K.", "The chemical potentials rest on energies at 0 K in r²SCAN, by our DFT code, of the elements, the host and any competing phases, each relaxed within its symmetry and searched for lower magnetic states in small cells. Those phases were picked from lists of known and predicted crystals by earlier calculations and learned potentials' estimates, so one may have been missed. Unmeasured cells that seem to be only the host with a little of the guest weren't counted.", "The potentials depend on a compound that is made of molecules, and is counted as a solid at 0 K. If it's a gas in a real growth, the defect's cost could differ by an eV or more."], "on HSE06": ["Our DFT code then relaxed the perfect cell and four of the defect's structures in HSE06, on the same lattice. The perfect cell's atoms hardly moved. The valence-band top and the gap of 0.91 eV are HSE06's by our DFT code for the crystal's own cell, whose atoms were relaxed likewise, but on a k-mesh and with its symmetry kept. That narrowed the gap by 0.01 eV.", "At each structure's end our DFT code searched for a lower electronic state, with the net spin free. The atoms were held in that search, so it can miss a state that is lower only once they have moved. For the states that count it found none more than 0.03 eV lower.", "At a charge of 0 the defect was also relaxed from the structure and spin that it has in DD-RSH-CAM, which gave no clearly lower state that it holds tightly.", "With r²SCAN, VASP also relaxed the states that are stable or nearly so in a larger supercell, of 96 atoms whose images lie 13.5 Å apart, and corrected them likewise. That changed their energies by +0.10 eV at +1, −0.03 eV at 0 and +0.02 eV at −1. In that cell they and the perfect crystal were last relaxed with four k-points in place of one, which by itself changed their energies by up to 0.07 eV, except that a state with a trapped or a widely spread carrier kept one, and takes that change from a state without it. HSE06 wasn't run in that cell, and its energies at those charges are given the same changes. Any other charge takes the change of the nearest one that was repeated.", "As the Fermi level rises through the gap, the defect's charge goes from +1 to −1. (+1/−1) lies 0.60 eV above the valence-band top and 0.31 eV below the conduction-band bottom. It takes more than one electron at once (negative U), and there the charge 0 lies 0.28 eV higher by a hydrogen-like estimate.", "Counting from the valence-band top, the study from r²SCAN's energies, in HSE06's gap of 0.92 eV on r²SCAN's structure, has (+1/−1) at 0.58 eV.", "At a charge of −1, it has 8 Si at 2.31 to 2.79 Å and 2 Ge at 2.80 Å. At a charge of +1, it has 2 Si at 1.76 to 1.79 Å.", "The defect's own relaxation in HSE06 gained 0.02 eV at +1, 0.12 eV at 0 and 0.00 eV at −1."], "on DD-RSH-CAM": ["Our DFT code then relaxed the perfect cell and four of the defect's structures in DD-RSH-CAM, on the same lattice. The perfect cell's atoms hardly moved. The valence-band top and the gap of 0.86 eV are DD-RSH-CAM's by our DFT code for the crystal's own cell, whose atoms were relaxed likewise, but on a k-mesh and with its symmetry kept. That narrowed the gap by 0.03 eV. DD-RSH-CAM's share of exact exchange falls from 100% at short range to 8% at long range, which is the inverse of the crystal's electronic permittivity, and is half way between at 0.4 Å.", "At each structure's end our DFT code searched for a lower electronic state, with the net spin free. The atoms were held in that search, so it can miss a state that is lower only once they have moved. For the states that count it found none more than 0.03 eV lower.", "At a charge of 0 the defect was also relaxed from the structure and spin that it has in HSE06, which gave no clearly lower state that it holds tightly.", "With r²SCAN, VASP also relaxed the states that are stable or nearly so in a larger supercell, of 96 atoms whose images lie 13.5 Å apart, and corrected them likewise. That changed their energies by +0.10 eV at +1, −0.03 eV at 0 and +0.02 eV at −1. In that cell they and the perfect crystal were last relaxed with four k-points in place of one, which by itself changed their energies by up to 0.07 eV, except that a state with a trapped or a widely spread carrier kept one, and takes that change from a state without it. DD-RSH-CAM wasn't run in that cell, and its energies at those charges are given the same changes. Any other charge takes the change of the nearest one that was repeated.", "As the Fermi level rises through the gap, the defect's charge goes from +1 to −1. (+1/−1) lies 0.65 eV above the valence-band top and 0.21 eV below the conduction-band bottom. It takes more than one electron at once (negative U), and there the charge 0 lies 0.18 eV higher by a hydrogen-like estimate.", "Counting from the valence-band top, the study from r²SCAN's energies, in HSE06's gap of 0.9 eV, has (+1/−1) at 0.58 eV. That puts (+1/−1) 0.35 eV below HSE06's conduction-band bottom.", "At a charge of −1, it has 8 Si at 2.31 to 2.79 Å and 2 Ge at 2.80 Å. At a charge of +1, it has 2 Si at 1.74 Å.", "The defect's own relaxation in DD-RSH-CAM gained 0.05 eV at +1, 0.15 eV at 0 and 0.00 eV at −1."]}, "run_times": ["HSE06 single point, with a search for lower states, in our DFT code (48 atoms): 136 s on 8 vCPUs (AMD EPYC).", "HSE06 relaxation, with a search for lower states, in our DFT code, 5 runs (48 to 49 atoms): 58 to 1,165 s each on 8 vCPUs (AMD EPYC, Intel Xeon).", "HSE06 band edges of the host in our DFT code, 2 runs (4 atoms): 7 to 12 s each on 16 vCPUs (AMD EPYC, Intel Xeon).", "HSE06 relaxation of the host's own cell in our DFT code (4 atoms): 11 s on 8 vCPUs (Intel Xeon).", "DD-RSH-CAM single point, with a search for lower states, in our DFT code (48 atoms): 174 s on 8 vCPUs (AMD EPYC).", "DD-RSH-CAM relaxation, with a search for lower states, in our DFT code, 5 runs (48 to 49 atoms): 75 to 1,214 s each on 8 vCPUs (AMD EPYC, Intel Xeon).", "DD-RSH-CAM band edges of the host in our DFT code, 2 runs (4 atoms): 8 to 14 s each on 16 vCPUs (AMD EPYC, Intel Xeon).", "DD-RSH-CAM relaxation of the host's own cell in our DFT code (4 atoms): 11 s on 8 vCPUs (AMD EPYC).", "HSE06 single point of a reference in our DFT code (2 atoms): 5 s on 8 vCPUs (AMD EPYC).", "r²SCAN single point, with a search for lower states, in our DFT code, 3 runs (48 to 49 atoms): 29 to 74 s each on 8 vCPUs (AMD EPYC, Intel Xeon).", "r²SCAN single point of a reference in our DFT code (2 atoms): 5 s on 8 vCPUs (AMD EPYC)."]}